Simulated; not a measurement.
{"formula": "Mn7C3", "space_group": "Pnma", "property": "vacancy", "of": {"defect": "Mn vacancy", "site": ["Mn", "8d", 0.2505, 0.564, 0.0155], "charge": 0}, "method": {"name": "r²SCAN supercell, relaxed in a fixed cell", "program": "dft", "known_error": "In 25 pure metals the vacancy's energy was 0.3 eV from the measured one on average and up to 1.1 eV off; no alloy or metallic compound was checked, and of magnetic compounds only two oxides, whose O vacancies were 0.3 and 0.9 eV too high."}, "notes": ["It is in an antiferromagnetic supercell of 80 atoms that repeats every 8.5 Å.", "In the compound the chemical potential of Mn is at most its element's, and wherever it is lower, the vacancy costs less by as much.", "An element's sites are numbered in the order in which the structure lists them.", "The remaining notes are on the crystal's structure and ground state.", "r²SCAN can give a metal moments that are too large, or that the real one lacks, and can choose the wrong order.", "r²SCAN's large moments on Mn made several metals' volumes over 5% too large in our tests."], "caution": "The crystal's structure or ground state is in some doubt; see the notes after the results.", "structure": {"cell": {"a": 4.76, "b": 7.096, "c": 12.116}, "sites": [["Mn", "4c", 0.0843, 0.25, 0.1271], ["Mn", "4c", 0.2825, 0.25, 0.6943], ["Mn", "4c", 0.2703, 0.25, 0.9117], ["Mn", "8d", 0.0659, 0.0643, 0.307], ["Mn", "8d", 0.2505, 0.564, 0.0155], ["C", "4c", 0.468, 0.25, 0.0623], ["C", "8d", 0.0475, 0.0262, 0.86]], "relaxed_in": "r²SCAN", "starting_structure": "a measured one from the Crystallography Open Database"}, "values": {"formation_energy_with_its_atom_put_in_its_element_eV": 1.17, "the_same_with_no_atom_moved_eV": 1.69, "element_as": "antiferromagnetic δ-Mn (space group Im-3m, lower in r²SCAN than its usual form)", "change_of_net_moment_muB": 4.9}, "ground_state": {"method": "r²SCAN", "program": "dft", "energy_above_hull_meV_per_atom": 86, "magnetic_order": "antiferromagnetic"}, "notes_on_the_results": {"notes": ["Of the sites that DFT relaxed, the cheapest is Mn5.", "Relaxing moves the nearest atoms: 3 C by between 0.06 Å inwards and 0.18 Å outwards.", "A learned potential (PET-OMat) gave DFT its first guesses, and found no other low minimum by pushing the atoms around this vacancy. Also relaxed: Mn4, 0.09 eV higher (its largest move is C's 0.37 Å); Mn2, 0.17 eV higher (its largest move is Mn's 0.24 Å); Mn3, 0.83 eV higher (its largest move is Mn's 0.21 Å); Mn1, 0.95 eV higher. Part of that comparison is only on the relaxation's coarser k-points.", "The remaining notes are on the crystal's structure and ground state.", "Its volume ends 8% larger than in the measured structure from which it began, which is beyond the usual error."]}, "run_times": {"this_property": ["The learned potential PET-OMat, relaxations of a supercell with a vacancy (79 atoms, 5 defect positions): 3.0 min on 16 vCPUs (AMD EPYC).", "r²SCAN relaxation in a fixed cell, 7 runs (24 k-points, spin-polarised): from 5.5 min (79 atoms, 8 steps) to 10 min (79 atoms, 11 steps) on 16 vCPUs (AMD EPYC), summing to 46 min.", "r²SCAN single point, 7 runs (spin-polarised): from 42 s (40 atoms, 48 k-points) to 6.3 min (40 atoms, 384 k-points) on 16 vCPUs, summing to 19 min.", "r²SCAN single point, 3 runs (192 k-points, spin-polarised): from 9.8 min to 12 min (both of those: 79 atoms) on 32 vCPUs (Intel Xeon), summing to 32 min.", "Together these used 35 vCPU-hours.", "Its runs, timed or not, include those on the perfect crystal, but not any shared ones behind its element's energy."]}}